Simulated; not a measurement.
{"formula": "MnCoAs2", "space_group": "Pnnm", "property": "magnetic ground state among collinear orders", "method": {"name": "r²SCAN", "program": "dft", "known_error": "On metals of V to Ni other than oxides and halides in our tests, it told rightly whether a magnet has a net moment or is an antiferromagnet in 82 of 96, made strong magnets' net moments 14% too large on average, and gave moments to 13 of 22 that have no magnetic order. Its competing phases and elements may have used any of our builds. Put on one zero, their energies agreed within 0.13 meV per atom in nine of ten, but about one magnetic run in fifty ended in another state."}, "notes": ["The moments are spins alone, and a site's is that within a sphere whose radius is about 0.4 of its atom's shortest bond.", "The polarisation is averaged over about 0.1 eV.", "Moments that are too large can reverse the polarisation's sign, as they do in iron.", "The crystal's relaxation began in space group Pmn2_1 with 8 atoms in the primitive cell, and ended within 0.03 Å of the higher symmetry of space group Pnnm.", "r²SCAN puts the magnetic metals Cr, Fe and Co too low in energy beside many of their compounds, so one that has been made can seem unstable, most of all where that element is among its competing phases.", "In our tests r²SCAN made most magnetic metals' net moments too large, a few by over half. A weak moment can be several times too large, and even a large one may not be real."], "caution": "Some of these results are doubtful; see the notes after them.", "structure": {"cell": {"a": 5.23, "b": 6.378, "c": 3.723}, "sites": [["Mn", "2a", 0, 0, 0], ["Co", "2d", 0, 0.5, 0.5], ["As", "4g", 0.2348, 0.3387, 0]], "relaxed_in": "r²SCAN", "starting_structure": "a calculated one from the Open Quantum Materials Database"}, "values": {"magnetic_order": "ferromagnetic", "kind_of_order_is_decided_in_this_method": true, "net_moment_μB_per_formula_unit": 4.29, "magnetisation_T": 0.81, "site_moments_μB": {"Mn": 3.42, "Co": 1.2, "As": -0.15}, "spin_polarisation_at_fermi_level_percent": 45, "list_of_orders": [{"order": "parallel spins", "energy_meV_per_magnetic_atom": 0}, {"order": "spins opposed in none of the Co–Mn pairs at 2.61 Å, half at 3.69 Å and none of the Mn–Mn pairs at 3.73 Å", "energy_meV_per_magnetic_atom": 54}, {"order": "spins opposed in none of the Co–Mn pairs at 2.61 Å, all at 3.69 Å and none of the Mn–Mn pairs at 3.73 Å", "energy_meV_per_magnetic_atom": 69}, {"order": "spins opposed in all of the Co–Mn pairs at 2.61 Å, half at 3.69 Å and all of the Mn–Mn pairs at 3.73 Å (0.8 μB on Co)", "energy_meV_per_magnetic_atom": 121}]}, "ground_state": {"method": "r²SCAN", "program": "dft", "energy_above_hull_meV_per_atom": 60}, "notes_on_the_results": {"notes": ["By their coarse meshes of k-points, the list's energies can be several meV off.", "This is the lowest state found from 20 collinear starts. The list's distances and energies, per Mn or Co atom, are from rougher runs with fewer k-points, on the structure relaxed from parallel spins. With the two compared states relaxed and with the full k-points, the best other state of short period (spins opposed in none of the Co–Mn pairs at 2.61 Å, all at 3.69 Å and none of Mn–Mn at 3.73 Å) lies 56 meV per Mn or Co atom higher. An order that turns over less often, as with two layers up and two down, or unevenly, as with one spin in four, lies closer to parallel spins, at +50 meV per Mn or Co atom with the full k-points, but isn't counted as the best other state. The list leaves out further states, from +80 up."]}}